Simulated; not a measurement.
{"material": "amorphous Al₂O₃ on GaAs", "family": "amorphous oxides melted in DFT on cubic channels", "design": {"channel": "GaAs", "host": "Al", "guest": null, "share": 0.5, "nitrogen": 0}, "what": "one periodic stack of amorphous Al₂O₃ and GaAs(001), with two interfaces", "formula": "Al62Ga48As40O105", "method": "A stack is periodic, with two abrupt interfaces on GaAs(001), and has no native oxide, interlayer, hydrogen or fixed charge. Both of the channel's faces end in Ga. The insulator has just enough extra anions to take the electrons of the faces' cut bonds. The insulator was first melted and quenched between the faces by the learned potential PET-MAD. It was melted again by Langevin dynamics in r²SCAN (420 eV, Γ point, steps of 3 fs, every mass set to 25 u), for 3.6 ps at 4500 K, and cooled over 8.1 ps. The channel was held as the potential had left it, and its outer three planes were freed below 1100 K. Then r²SCAN relaxed it for up to about eight steps at one k-point, with the channel's inner planes held, and lined up the two sides by the potentials at their atoms. The insulator's edges are medians over 6 cells of the glass alone, which PET-MAD quenched and r²SCAN relaxed. They are from PBE0 with 1/ε∞ of exact exchange, in one snapshot of PET-MAD's zero-point and 300 K vibrations. The channel's edges are HSE06's at r²SCAN's lattice, with the valence edge raised as spin–orbit coupling raises r²SCAN's. The code is our DFT code, but for the channel's lattice and spin–orbit shift and the glass's ε∞, which are VASP's.", "check_against_measurements": {"summary": "This method failed its check, on eight pairs whose measured values were already known, all by internal photoemission in one group. The insulator's conduction edge over the channel's valence edge was 0.46 eV off about its mean miss (root mean square), where 0.35 was asked. The same stacks gave about 0.6 without the DFT melt, and one value for every pair would give 0.22. The edge lay 0.4 eV too low on silicon, on average, with ZrO₂'s 0.9 eV too low, and 0.4 eV too high on Ge and GaAs. Barriers for holes weren't scored. The channel's gap, which the barrier for electrons subtracts, is unchecked, as are the density, the permittivity and the bonds.", "properties": {}}, "caveats": ["The channel's faces keep much of the shape that the potential gave them. In trials, about three quarters of silicon's bonds to the insulator outlasted the DFT melt, and a third of Ge's and GaAs's. A silica-rich glass may melt only in part, as half or more of a silica layer's bonds outlasted it too.", "A stack has a gap if r²SCAN gives it over 0.3 eV at its one k-point. The others are averaged in, and the mean is unsound if they are the majority.", "By our own rule, a cell is partly crystallised if its cations' strongest Bragg peak is over half a perfect crystal's. Glassy ones have 0.15 to 0.4 of it, and some lie between.", "The hybrid's gaps of these glasses can miss those of real films by about 2 eV either way. Silica's is 9.9 eV against a measured 8.9 (Afanas'ev and Stesmans, 2000)."], "against_photoemission": "In this design's mean, the insulator's conduction edge over the channel's valence edge is 0.31 eV above one group's measured value, and the barrier for holes is 0.88 eV above what follows from that group's gap of the insulator. Without the DFT melt, the insulator's conduction edge over the channel's valence edge is 0.15 eV above one group's measured value, and the barrier for holes is 1.05 eV above what follows from that group's gap of the insulator.", "this_stack": {"electron_barrier_ev": 2.531, "hole_barrier_ev": 3.488, "r2scan_gap_at_one_k_point_ev": 1.762}, "mean_of_all_stacks": {"electron_barrier_ev": 2.508, "hole_barrier_ev": 3.51, "percent_with_a_gap": 100.0}, "partly_crystallised": false, "strongest_bragg_peak_of_the_cations": 0.173, "mean_atom_of_the_channel_faces": {"bonds_to_insulator_anions": 2.0, "bonds_to_insulator_cations": 0.188, "bonds_along_the_face": 0.0, "share_with_under_four_bonds": 0.0}, "largest_force_left_ev_angstrom": 0.112, "without_the_dft_melt": {"electron_barrier_ev": 2.142, "hole_barrier_ev": 3.877}, "share_of_face_bonds_that_outlasted_the_dft_melt": 0.5, "share_of_insulator_bonds_that_outlasted_it": 0.17, "oxygen_oxygen_bonds": 0, "structure_from_learned_potential": {"lattice_angstrom": [[11.336, 0.0, 0.0], [0.0, 11.336, 0.0], [0.0, 0.0, 31.214]], "sites_fractional": [["Ga", 0.0343, 0.0522, 0.463], ["Ga", 0.2626, 0.2617, 0.4452], ["Ga", 0.9787, 0.4936, 0.4643], ["Ga", 0.2815, 0.7881, 0.4452], ["Ga", 0.5033, 0.9934, 0.4494], ["Ga", 0.7764, 0.2633, 0.4598], ["Ga", 0.5055, 0.5136, 0.4524], ["Ga", 0.7198, 0.7175, 0.4434], ["As", 0.1249, 0.3951, 0.4114], ["As", 0.3936, 0.1349, 0.4058], ["As", 0.1218, 0.8922, 0.4118], ["As", 0.3809, 0.6327, 0.4052], ["As", 0.6317, 0.3753, 0.4128], ["As", 0.8863, 0.1333, 0.4118], ["As", 0.6304, 0.877, 0.4039], ["As", 0.8822, 0.6201, 0.4099], ["Ga", 0.0076, 0.2578, 0.3648], ["Ga", 0.2538, 0.0065, 0.3643], ["Ga", 0.0059, 0.757, 0.3649], ["Ga", 0.2509, 0.5063, 0.363], ["Ga", 0.5119, 0.2593, 0.3622], ["Ga", 0.7609, 0.0078, 0.3637], ["Ga", 0.5037, 0.7539, 0.3598], ["Ga", 0.7505, 0.4988, 0.3639], ["As", 0.125, 0.125, 0.3178], ["As", 0.375, 0.375, 0.3178], ["As", 0.125, 0.625, 0.3178], ["As", 0.375, 0.875, 0.3178], ["As", 0.625, 0.125, 0.3178], ["As", 0.875, 0.375, 0.3178], ["As", 0.625, 0.625, 0.3178], ["As", 0.875, 0.875, 0.3178], ["Ga", 0.0, 0.0, 0.2724], ["Ga", 0.25, 0.25, 0.2724], ["Ga", 0.0, 0.5, 0.2724], ["Ga", 0.25, 0.75, 0.2724], ["Ga", 0.5, 0.0, 0.2724], ["Ga", 0.75, 0.25, 0.2724], ["Ga", 0.5, 0.5, 0.2724], ["Ga", 0.75, 0.75, 0.2724], ["As", 0.125, 0.375, 0.227], ["As", 0.375, 0.125, 0.227], ["As", 0.125, 0.875, 0.227], ["As", 0.375, 0.625, 0.227], ["As", 0.625, 0.375, 0.227], ["As", 0.875, 0.125, 0.227], ["As", 0.625, 0.875, 0.227], ["As", 0.875, 0.625, 0.227], ["Ga", 0.0, 0.25, 0.1816], ["Ga", 0.25, 0.0, 0.1816], ["Ga", 0.0, 0.75, 0.1816], ["Ga", 0.25, 0.5, 0.1816], ["Ga", 0.5, 0.25, 0.1816], ["Ga", 0.75, 0.0, 0.1816], ["Ga", 0.5, 0.75, 0.1816], ["Ga", 0.75, 0.5, 0.1816], ["As", 0.125, 0.125, 0.1362], ["As", 0.375, 0.375, 0.1362], ["As", 0.125, 0.625, 0.1362], ["As", 0.375, 0.875, 0.1362], ["As", 0.625, 0.125, 0.1362], ["As", 0.875, 0.375, 0.1362], ["As", 0.625, 0.625, 0.1362], ["As", 0.875, 0.875, 0.1362], ["Ga", 0.9998, 0.0054, 0.0887], ["Ga", 0.2524, 0.244, 0.0913], ["Ga", 0.0038, 0.497, 0.0909], ["Ga", 0.2473, 0.7501, 0.09], ["Ga", 0.5062, 0.996, 0.089], ["Ga", 0.7461, 0.2526, 0.0913], ["Ga", 0.4975, 0.5056, 0.0901], ["Ga", 0.7462, 0.7515, 0.0909], ["As", 0.1191, 0.3569, 0.046], ["As", 0.3835, 0.1259, 0.0449], ["As", 0.1268, 0.8759, 0.0427], ["As", 0.3616, 0.6184, 0.0425], ["As", 0.6306, 0.3871, 0.0466], ["As", 0.8654, 0.1292, 0.0448], ["As", 0.6296, 0.8714, 0.0391], ["As", 0.8735, 0.6245, 0.0496], ["Ga", 0.9723, 0.2613, 0.9956], ["Ga", 0.2789, 0.9802, 0.0015], ["Ga", 0.9689, 0.7664, 0.0041], ["Ga", 0.2514, 0.4585, 0.9989], ["Ga", 0.5009, 0.2692, 0.0031], ["Ga", 0.7825, 0.9836, 0.9947], ["Ga", 0.4833, 0.752, 0.9991], ["Ga", 0.7709, 0.4938, 0.9989], ["Al", 0.5164, 0.5408, 0.8077], ["O", 0.1359, 0.5116, 0.7002], ["Al", 0.3585, 0.6409, 0.5235], ["O", 0.9645, 0.2537, 0.8125], ["Al", 0.543, 0.9172, 0.7115], ["O", 0.3059, 0.334, 0.5876], ["O", 0.0156, 0.6863, 0.7381], ["Al", 0.6858, 0.0552, 0.5284], ["Al", 0.3455, 0.6825, 0.9184], ["O", 0.974, 0.6513, 0.6417], ["O", 0.7394, 0.696, 0.6439], ["O", 0.4879, 0.6604, 0.9473], ["Al", 0.1607, 0.3666, 0.5983], ["Al", 0.1136, 0.2496, 0.8369], ["O", 0.24, 0.2534, 0.8006], ["O", 0.2659, 0.8342, 0.6238], ["O", 0.3237, 0.6021, 0.5734], ["Al", 0.9027, 0.5885, 0.7608], ["Al", 0.8334, 0.3773, 0.6219], ["Al", 0.4135, 0.5454, 0.6665], ["Al", 0.8018, 0.1507, 0.6059], ["O", 0.1921, 0.7071, 0.9063], ["O", 0.8869, 0.0225, 0.6082], ["Al", 0.4212, 0.2726, 0.6922], ["Al", 0.4183, 0.9129, 0.5278], ["Al", 0.9356, 0.383, 0.5426], ["O", 0.4999, 0.2909, 0.5602], ["O", 0.1644, 0.1478, 0.4672], ["Al", 0.6576, 0.1532, 0.9201], ["O", 0.8863, 0.3641, 0.4868], ["O", 0.3154, 0.0231, 0.7685], ["Al", 0.7185, 0.4605, 0.7895], ["Al", 0.0346, 0.7035, 0.9034], ["O", 0.6025, 0.5469, 0.7608], ["Al", 0.7897, 0.7151, 0.8456], ["O", 0.5855, 0.2295, 0.8757], ["Al", 0.9814, 0.2607, 0.6769], ["O", 0.9983, 0.1698, 0.9496], ["Al", 0.0411, 0.5216, 0.6578], ["Al", 0.6636, 0.9352, 0.7884], ["O", 0.3003, 0.6512, 0.6624], ["Al", 0.0023, 0.5115, 0.948], ["O", 0.256, 0.1208, 0.56], ["O", 0.2897, 0.0858, 0.6367], ["O", 0.8943, 0.4856, 0.5853], ["O", 0.4605, 0.1355, 0.8144], ["O", 0.7743, 0.8527, 0.8172], ["O", 0.0277, 0.1038, 0.522], ["Al", 0.3898, 0.9813, 0.8186], ["O", 0.892, 0.8807, 0.9766], ["Al", 0.5446, 0.3525, 0.6095], ["O", 0.1703, 0.3815, 0.8587], ["Al", 0.188, 0.1532, 0.6689], ["Al", 0.8649, 0.8319, 0.5226], ["Al", 0.8996, 0.1089, 0.9137], ["O", 0.8018, 0.2091, 0.8863], ["Al", 0.7349, 0.7522, 0.593], ["Al", 0.5287, 0.7818, 0.8558], ["O", 0.9346, 0.7734, 0.8663], ["O", 0.6469, 0.8648, 0.5756], ["Al", 0.9937, 0.9776, 0.6463], ["O", 0.1084, 0.7105, 0.574], ["Al", 0.2515, 0.9751, 0.5935], ["O", 0.8019, 0.647, 0.7196], ["Al", 0.9239, 0.9025, 0.8297], ["O", 0.8133, 0.608, 0.8065], ["O", 0.4562, 0.6741, 0.8225], ["Al", 0.3438, 0.1754, 0.7691], ["O", 0.2346, 0.7033, 0.4945], ["O", 0.9952, 0.6684, 0.9573], ["Al", 0.5758, 0.976, 0.6062], ["Al", 0.579, 0.3668, 0.853], ["O", 0.1516, 0.4691, 0.951], ["O", 0.4137, 0.8101, 0.8923], ["O", 0.6663, 0.0971, 0.5852], ["Al", 0.1632, 0.1971, 0.5244], ["O", 0.5747, 0.9504, 0.6597], ["O", 0.4666, 0.7561, 0.5247], ["O", 0.6839, 0.4191, 0.6263], ["O", 0.3013, 0.8509, 0.8126], ["O", 0.5436, 0.4446, 0.9048], ["O", 0.1169, 0.1428, 0.8747], ["O", 0.6029, 0.2337, 0.9623], ["O", 0.585, 0.027, 0.7495], ["Al", 0.8388, 0.1585, 0.8345], ["Al", 0.6444, 0.6625, 0.7248], ["O", 0.6292, 0.8117, 0.7419], ["Al", 0.2745, 0.4166, 0.8164], ["Al", 0.9803, 0.6179, 0.5772], ["O", 0.1729, 0.8694, 0.7117], ["O", 0.0301, 0.5038, 0.7804], ["Al", 0.9756, 0.0015, 0.5587], ["O", 0.0815, 0.3189, 0.5523], ["Al", 0.2293, 0.6679, 0.6083], ["Al", 0.29, 0.8041, 0.6771], ["O", 0.6955, 0.1733, 0.4947], ["O", 0.9353, 0.4123, 0.6638], ["O", 0.4339, 0.4163, 0.8245], ["Al", 0.178, 0.5183, 0.8882], ["O", 0.1262, 0.2861, 0.6465], ["O", 0.5533, 0.9882, 0.5065], ["Al", 0.3812, 0.3738, 0.5382], ["O", 0.3302, 0.5264, 0.9081], ["O", 0.3585, 0.4148, 0.6895], ["Al", 0.459, 0.1463, 0.8739], ["O", 0.8375, 0.4281, 0.756], ["O", 0.3824, 0.372, 0.9774], ["O", 0.9137, 0.0327, 0.86], ["O", 0.5366, 0.9085, 0.8237], ["O", 0.6138, 0.6192, 0.4743], ["Al", 0.2086, 0.3777, 0.7161], ["O", 0.2507, 0.6992, 0.7599], ["O", 0.3863, 0.869, 0.9734], ["O", 0.0002, 0.9051, 0.7817], ["O", 0.727, 0.0899, 0.8025], ["O", 0.2867, 0.3005, 0.5023], ["Al", 0.2422, 0.132, 0.9031], ["O", 0.8284, 0.9803, 0.5296], ["O", 0.3965, 0.8544, 0.7144], ["O", 0.9398, 0.8637, 0.683], ["O", 0.0162, 0.8675, 0.5158], ["O", 0.1316, 0.5145, 0.6119], ["O", 0.4781, 0.2316, 0.7419], ["Al", 0.8702, 0.7175, 0.6751], ["Al", 0.6264, 0.5719, 0.6284], ["Al", 0.4041, 0.3922, 0.9218], ["O", 0.4202, 0.502, 0.5049], ["O", 0.0198, 0.5489, 0.892], ["O", 0.5533, 0.6153, 0.6803], ["O", 0.8467, 0.2756, 0.5751], ["Al", 0.1502, 0.7955, 0.5306], ["Al", 0.2796, 0.8708, 0.7552], ["O", 0.6436, 0.5014, 0.8381], ["Al", 0.1453, 0.5822, 0.7517], ["O", 0.4363, 0.0036, 0.5804], ["O", 0.2645, 0.8928, 0.5431], ["Al", 0.4016, 0.9506, 0.922], ["O", 0.4853, 0.494, 0.6199], ["O", 0.6466, 0.6324, 0.5734], ["O", 0.0442, 0.0982, 0.6776], ["O", 0.3407, 0.0329, 0.8706], ["O", 0.8741, 0.7426, 0.5688], ["O", 0.2501, 0.4571, 0.7629], ["Al", 0.6118, 0.7034, 0.5242], ["O", 0.5274, 0.0432, 0.9122], ["O", 0.355, 0.2489, 0.8997], ["O", 0.0535, 0.3007, 0.7271], ["O", 0.9974, 0.539, 0.5201], ["O", 0.2745, 0.0373, 0.9454], ["Al", 0.3743, 0.1771, 0.5944], ["O", 0.8385, 0.226, 0.6535], ["O", 0.477, 0.2383, 0.6411], ["O", 0.7413, 0.7726, 0.4992], ["O", 0.2354, 0.575, 0.8353], ["Al", 0.0279, 0.8411, 0.7327], ["Al", 0.9723, 0.3617, 0.7699], ["Al", 0.3011, 0.6973, 0.8134], ["O", 0.6525, 0.3132, 0.7994], ["O", 0.375, 0.9056, 0.469], ["Al", 0.5941, 0.1708, 0.7798], ["O", 0.7293, 0.5701, 0.951], ["O", 0.2737, 0.2204, 0.7114], ["O", 0.9089, 0.4126, 0.9758], ["Al", 0.6082, 0.585, 0.9196], ["O", 0.6539, 0.7061, 0.8777], ["O", 0.0881, 0.9671, 0.5994], ["O", 0.7686, 0.0543, 0.9412]]}, "structure_after_r2scan_melt": {"lattice_angstrom": [[11.336, 0.0, 0.0], [0.0, 11.336, 0.0], [0.0, 0.0, 31.214]], "sites_fractional": [["Ga", 0.0086, 0.0193, 0.465], ["Ga", 0.2865, 0.2692, 0.4516], ["Ga", 0.0164, 0.4825, 0.4698], ["Ga", 0.271, 0.7892, 0.4565], ["Ga", 0.49, 0.0008, 0.4601], ["Ga", 0.7871, 0.281, 0.459], ["Ga", 0.5075, 0.4899, 0.453], ["Ga", 0.724, 0.7079, 0.4517], ["As", 0.131, 0.3785, 0.413], ["As", 0.3874, 0.1257, 0.4076], ["As", 0.1295, 0.8909, 0.4119], ["As", 0.3772, 0.6306, 0.4155], ["As", 0.6421, 0.3801, 0.4094], ["As", 0.8743, 0.1237, 0.4147], ["As", 0.6268, 0.8758, 0.4159], ["As", 0.8918, 0.6163, 0.4139], ["Ga", 0.0018, 0.248, 0.3667], ["Ga", 0.2538, 0.0059, 0.3634], ["Ga", 0.003, 0.7573, 0.3665], ["Ga", 0.2541, 0.506, 0.3652], ["Ga", 0.5102, 0.2555, 0.3634], ["Ga", 0.7484, 0.0008, 0.3661], ["Ga", 0.5043, 0.7547, 0.3662], ["Ga", 0.7586, 0.5087, 0.3641], ["As", 0.125, 0.125, 0.3178], ["As", 0.375, 0.375, 0.3178], ["As", 0.125, 0.625, 0.3178], ["As", 0.375, 0.875, 0.3178], ["As", 0.625, 0.125, 0.3178], ["As", 0.875, 0.375, 0.3178], ["As", 0.625, 0.625, 0.3178], ["As", 0.875, 0.875, 0.3178], ["Ga", 0.0, 0.0, 0.2724], ["Ga", 0.25, 0.25, 0.2724], ["Ga", 0.0, 0.5, 0.2724], ["Ga", 0.25, 0.75, 0.2724], ["Ga", 0.5, 0.0, 0.2724], ["Ga", 0.75, 0.25, 0.2724], ["Ga", 0.5, 0.5, 0.2724], ["Ga", 0.75, 0.75, 0.2724], ["As", 0.125, 0.375, 0.227], ["As", 0.375, 0.125, 0.227], ["As", 0.125, 0.875, 0.227], ["As", 0.375, 0.625, 0.227], ["As", 0.625, 0.375, 0.227], ["As", 0.875, 0.125, 0.227], ["As", 0.625, 0.875, 0.227], ["As", 0.875, 0.625, 0.227], ["Ga", 0.0, 0.25, 0.1816], ["Ga", 0.25, 0.0, 0.1816], ["Ga", 0.0, 0.75, 0.1816], ["Ga", 0.25, 0.5, 0.1816], ["Ga", 0.5, 0.25, 0.1816], ["Ga", 0.75, 0.0, 0.1816], ["Ga", 0.5, 0.75, 0.1816], ["Ga", 0.75, 0.5, 0.1816], ["As", 0.125, 0.125, 0.1362], ["As", 0.375, 0.375, 0.1362], ["As", 0.125, 0.625, 0.1362], ["As", 0.375, 0.875, 0.1362], ["As", 0.625, 0.125, 0.1362], ["As", 0.875, 0.375, 0.1362], ["As", 0.625, 0.625, 0.1362], ["As", 0.875, 0.875, 0.1362], ["Ga", 0.0058, 0.995, 0.0874], ["Ga", 0.2481, 0.2453, 0.0888], ["Ga", 0.0057, 0.4949, 0.0886], ["Ga", 0.2504, 0.7496, 0.0882], ["Ga", 0.5111, 0.9924, 0.0892], ["Ga", 0.745, 0.2504, 0.0916], ["Ga", 0.5031, 0.5018, 0.0906], ["Ga", 0.7533, 0.7439, 0.0874], ["As", 0.1174, 0.3645, 0.0368], ["As", 0.3861, 0.1189, 0.047], ["As", 0.1339, 0.8746, 0.0364], ["As", 0.3658, 0.6065, 0.043], ["As", 0.6315, 0.381, 0.0429], ["As", 0.8702, 0.1275, 0.0454], ["As", 0.624, 0.8627, 0.0369], ["As", 0.8809, 0.6209, 0.0442], ["Ga", 0.9656, 0.2506, 0.989], ["Ga", 0.2902, 0.9933, 0.9942], ["Ga", 0.9799, 0.7639, 0.9927], ["Ga", 0.2759, 0.4567, 0.9936], ["Ga", 0.5035, 0.2554, 0.0044], ["Ga", 0.7629, 0.9989, 0.9972], ["Ga", 0.4636, 0.7514, 0.9963], ["Ga", 0.7709, 0.4835, 0.9948], ["Al", 0.5385, 0.6213, 0.7734], ["O", 0.3016, 0.8169, 0.7253], ["Al", 0.2111, 0.6414, 0.5446], ["O", 0.7692, 0.322, 0.7552], ["Al", 0.7463, 0.9456, 0.7837], ["O", 0.4956, 0.5319, 0.6047], ["O", 0.8889, 0.2175, 0.8799], ["Al", 0.6317, 0.9343, 0.5976], ["Al", 0.389, 0.5764, 0.91], ["O", 0.5385, 0.7628, 0.7474], ["O", 0.6416, 0.6899, 0.5811], ["O", 0.4539, 0.685, 0.9433], ["Al", 0.8953, 0.4691, 0.6417], ["Al", 0.6235, 0.3503, 0.7669], ["O", 0.2715, 0.5291, 0.6858], ["O", 0.4342, 0.2499, 0.8904], ["O", 0.4187, 0.358, 0.4765], ["Al", 0.4077, 0.3312, 0.8419], ["Al", 0.966, 0.5413, 0.7459], ["Al", 0.3838, 0.2006, 0.7536], ["Al", 0.3621, 0.8672, 0.5443], ["O", 0.269, 0.0854, 0.9438], ["O", 0.7256, 0.2544, 0.5125], ["Al", 0.0771, 0.0332, 0.7256], ["Al", 0.6887, 0.6184, 0.5325], ["Al", 0.8306, 0.3594, 0.5453], ["O", 0.4754, 0.2742, 0.5661], ["O", 0.6509, 0.0901, 0.5878], ["Al", 0.3222, 0.2312, 0.9312], ["O", 0.8915, 0.3895, 0.4912], ["O", 0.4356, 0.9677, 0.7999], ["Al", 0.6184, 0.4705, 0.8603], ["Al", 0.9816, 0.5518, 0.8553], ["O", 0.8385, 0.5248, 0.8815], ["Al", 0.8979, 0.8362, 0.8598], ["O", 0.5696, 0.1912, 0.9586], ["Al", 0.0961, 0.4566, 0.5682], ["O", 0.6314, 0.0999, 0.8742], ["Al", 0.436, 0.9082, 0.7491], ["Al", 0.643, 0.8268, 0.7051], ["O", 0.9461, 0.4419, 0.5805], ["Al", 0.0793, 0.3829, 0.788], ["O", 0.0902, 0.2753, 0.6484], ["O", 0.1582, 0.0844, 0.7679], ["O", 0.8822, 0.7706, 0.6356], ["O", 0.3605, 0.318, 0.9771], ["O", 0.7743, 0.8699, 0.7336], ["O", 0.1606, 0.3146, 0.5669], ["Al", 0.3011, 0.7955, 0.6671], ["O", 0.9078, 0.9114, 0.9783], ["Al", 0.4807, 0.2651, 0.6206], ["O", 0.1965, 0.2918, 0.9064], ["Al", 0.2223, 0.2782, 0.6186], ["Al", 0.8146, 0.8869, 0.5227], ["Al", 0.5857, 0.2264, 0.9055], ["O", 0.5506, 0.3775, 0.8178], ["Al", 0.4804, 0.7003, 0.5925], ["Al", 0.6453, 0.7581, 0.8527], ["O", 0.875, 0.8714, 0.8053], ["O", 0.7583, 0.5441, 0.6287], ["Al", 0.8921, 0.9273, 0.6181], ["O", 0.0809, 0.7057, 0.5703], ["Al", 0.1731, 0.0075, 0.6136], ["O", 0.7078, 0.1514, 0.6868], ["Al", 0.5623, 0.1133, 0.7033], ["O", 0.0246, 0.5675, 0.643], ["O", 0.0899, 0.6361, 0.7323], ["Al", 0.9988, 0.2792, 0.6953], ["O", 0.1824, 0.7604, 0.5045], ["O", 0.9576, 0.6823, 0.9443], ["Al", 0.3242, 0.0701, 0.6691], ["Al", 0.8498, 0.3704, 0.9027], ["O", 0.7749, 0.7558, 0.8832], ["O", 0.6166, 0.6192, 0.8264], ["O", 0.689, 0.6816, 0.6884], ["Al", 0.1476, 0.1803, 0.5356], ["O", 0.5092, 0.4953, 0.8951], ["O", 0.3586, 0.7065, 0.5529], ["O", 0.157, 0.7378, 0.6582], ["O", 0.2073, 0.7233, 0.8062], ["O", 0.1413, 0.57, 0.8616], ["O", 0.5342, 0.8226, 0.8824], ["O", 0.7855, 0.0751, 0.9442], ["O", 0.0442, 0.8693, 0.7423], ["Al", 0.7991, 0.1799, 0.7353], ["Al", 0.3067, 0.4655, 0.7379], ["O", 0.0433, 0.8958, 0.6045], ["Al", 0.1898, 0.1519, 0.8148], ["Al", 0.0327, 0.7279, 0.6235], ["O", 0.5572, 0.9591, 0.714], ["O", 0.8558, 0.6551, 0.7554], ["Al", 0.7468, 0.1994, 0.6308], ["O", 0.0634, 0.1498, 0.4915], ["Al", 0.4347, 0.2404, 0.5162], ["Al", 0.5102, 0.9576, 0.8484], ["O", 0.7839, 0.9007, 0.5781], ["O", 0.8435, 0.2399, 0.5822], ["O", 0.3933, 0.5657, 0.7752], ["Al", 0.1807, 0.4427, 0.8939], ["O", 0.711, 0.4719, 0.551], ["O", 0.5235, 0.1146, 0.5024], ["Al", 0.3497, 0.5197, 0.6308], ["O", 0.0159, 0.406, 0.8909], ["O", 0.5381, 0.225, 0.7466], ["Al", 0.902, 0.8041, 0.7555], ["O", 0.3912, 0.6918, 0.6403], ["O", 0.9985, 0.7205, 0.856], ["O", 0.7536, 0.0911, 0.7762], ["O", 0.6493, 0.8894, 0.822], ["O", 0.612, 0.602, 0.4821], ["Al", 0.0937, 0.8497, 0.5448], ["O", 0.3332, 0.3226, 0.7278], ["O", 0.3794, 0.8748, 0.9694], ["O", 0.956, 0.1482, 0.7215], ["O", 0.8815, 0.3088, 0.6563], ["O", 0.2275, 0.532, 0.5899], ["Al", 0.7851, 0.0974, 0.8861], ["O", 0.8828, 0.0742, 0.6343], ["O", 0.8736, 0.5075, 0.6999], ["O", 0.3522, 0.3597, 0.6332], ["O", 0.9729, 0.9058, 0.5113], ["O", 0.2864, 0.1945, 0.5075], ["O", 0.6257, 0.5081, 0.7482], ["Al", 0.7491, 0.5764, 0.7215], ["Al", 0.7349, 0.7062, 0.6336], ["Al", 0.8224, 0.6437, 0.9209], ["O", 0.2265, 0.9352, 0.5594], ["O", 0.0947, 0.2739, 0.8253], ["O", 0.37, 0.0665, 0.7244], ["O", 0.6313, 0.3203, 0.6261], ["Al", 0.9694, 0.1966, 0.6131], ["Al", 0.1668, 0.7712, 0.754], ["O", 0.7196, 0.5857, 0.9556], ["Al", 0.0547, 0.2306, 0.8839], ["O", 0.3139, 0.9293, 0.6422], ["O", 0.278, 0.1345, 0.6179], ["Al", 0.4034, 0.8136, 0.9113], ["O", 0.4968, 0.8674, 0.5756], ["O", 0.7315, 0.0007, 0.5028], ["O", 0.2013, 0.4725, 0.7807], ["O", 0.3221, 0.6959, 0.8805], ["O", 0.0752, 0.1132, 0.5825], ["O", 0.337, 0.2193, 0.8088], ["Al", 0.6385, 0.4657, 0.6041], ["O", 0.1484, 0.0968, 0.8655], ["O", 0.9739, 0.4944, 0.8021], ["O", 0.0417, 0.387, 0.7327], ["O", 0.1164, 0.5248, 0.5158], ["O", 0.2586, 0.5126, 0.9374], ["Al", 0.6652, 0.1192, 0.5304], ["O", 0.6568, 0.8554, 0.6455], ["O", 0.1502, 0.0406, 0.6759], ["O", 0.7803, 0.7346, 0.5082], ["O", 0.6879, 0.3467, 0.8896], ["Al", 0.1345, 0.5966, 0.6803], ["Al", 0.268, 0.5739, 0.8166], ["Al", 0.1617, 0.7358, 0.8658], ["O", 0.3155, 0.455, 0.8546], ["O", 0.386, 0.894, 0.4868], ["Al", 0.2314, 0.997, 0.8964], ["O", 0.018, 0.1521, 0.9436], ["O", 0.4717, 0.1498, 0.659], ["O", 0.8625, 0.3635, 0.9631], ["Al", 0.9349, 0.0188, 0.9387], ["O", 0.1565, 0.8648, 0.8983], ["O", 0.3774, 0.9579, 0.8838], ["O", 0.8965, 0.9781, 0.8842]]}, "structure_after_r2scan": {"lattice_angstrom": [[11.336, 0.0, 0.0], [0.0, 11.336, 0.0], [0.0, 0.0, 31.214]], "sites_fractional": [["Ga", 0.0021, 0.0182, 0.4643], ["Ga", 0.2744, 0.2677, 0.4522], ["Ga", 0.0049, 0.4833, 0.4687], ["Ga", 0.266, 0.7903, 0.4568], ["Ga", 0.4817, 0.9989, 0.4606], ["Ga", 0.7789, 0.2814, 0.4587], ["Ga", 0.5011, 0.4883, 0.4539], ["Ga", 0.7127, 0.709, 0.4521], ["As", 0.1246, 0.3777, 0.4139], ["As", 0.3783, 0.1245, 0.4076], ["As", 0.1237, 0.8926, 0.4121], ["As", 0.3699, 0.6289, 0.415], ["As", 0.6361, 0.3774, 0.409], ["As", 0.8697, 0.1244, 0.4145], ["As", 0.6167, 0.874, 0.4144], ["As", 0.8828, 0.6184, 0.4154], ["Ga", 0.9981, 0.2456, 0.3664], ["Ga", 0.2498, 0.0031, 0.3628], ["Ga", 0.0014, 0.753, 0.3669], ["Ga", 0.2487, 0.5033, 0.3658], ["Ga", 0.5059, 0.2514, 0.3638], ["Ga", 0.747, 0.999, 0.3662], ["Ga", 0.4969, 0.7491, 0.3655], ["Ga", 0.7574, 0.5039, 0.3638], ["As", 0.125, 0.125, 0.3178], ["As", 0.375, 0.375, 0.3178], ["As", 0.125, 0.625, 0.3178], ["As", 0.375, 0.875, 0.3178], ["As", 0.625, 0.125, 0.3178], ["As", 0.875, 0.375, 0.3178], ["As", 0.625, 0.625, 0.3178], ["As", 0.875, 0.875, 0.3178], ["Ga", 0.0, 0.0, 0.2724], ["Ga", 0.25, 0.25, 0.2724], ["Ga", 0.0, 0.5, 0.2724], ["Ga", 0.25, 0.75, 0.2724], ["Ga", 0.5, 0.0, 0.2724], ["Ga", 0.75, 0.25, 0.2724], ["Ga", 0.5, 0.5, 0.2724], ["Ga", 0.75, 0.75, 0.2724], ["As", 0.125, 0.375, 0.227], ["As", 0.375, 0.125, 0.227], ["As", 0.125, 0.875, 0.227], ["As", 0.375, 0.625, 0.227], ["As", 0.625, 0.375, 0.227], ["As", 0.875, 0.125, 0.227], ["As", 0.625, 0.875, 0.227], ["As", 0.875, 0.625, 0.227], ["Ga", 0.0, 0.25, 0.1816], ["Ga", 0.25, 0.0, 0.1816], ["Ga", 0.0, 0.75, 0.1816], ["Ga", 0.25, 0.5, 0.1816], ["Ga", 0.5, 0.25, 0.1816], ["Ga", 0.75, 0.0, 0.1816], ["Ga", 0.5, 0.75, 0.1816], ["Ga", 0.75, 0.5, 0.1816], ["As", 0.125, 0.125, 0.1362], ["As", 0.375, 0.375, 0.1362], ["As", 0.125, 0.625, 0.1362], ["As", 0.375, 0.875, 0.1362], ["As", 0.625, 0.125, 0.1362], ["As", 0.875, 0.375, 0.1362], ["As", 0.625, 0.625, 0.1362], ["As", 0.875, 0.875, 0.1362], ["Ga", 0.0037, 0.9989, 0.0867], ["Ga", 0.2446, 0.2491, 0.0879], ["Ga", 0.0033, 0.4988, 0.0881], ["Ga", 0.2443, 0.7499, 0.0875], ["Ga", 0.5058, 0.9945, 0.0898], ["Ga", 0.7458, 0.2542, 0.0902], ["Ga", 0.5003, 0.5023, 0.0898], ["Ga", 0.7503, 0.7465, 0.088], ["As", 0.111, 0.3631, 0.0365], ["As", 0.3812, 0.1221, 0.0471], ["As", 0.129, 0.8759, 0.0363], ["As", 0.363, 0.61, 0.0428], ["As", 0.6281, 0.3826, 0.0429], ["As", 0.8685, 0.1308, 0.0443], ["As", 0.6211, 0.8683, 0.0378], ["As", 0.8781, 0.6227, 0.0433], ["Ga", 0.9588, 0.2534, 0.9865], ["Ga", 0.2839, 0.9962, 0.9947], ["Ga", 0.972, 0.7656, 0.9924], ["Ga", 0.2671, 0.4558, 0.9934], ["Ga", 0.4954, 0.2573, 0.0024], ["Ga", 0.7593, 0.9986, 0.9967], ["Ga", 0.4617, 0.7568, 0.9985], ["Ga", 0.7678, 0.486, 0.994], ["Al", 0.5192, 0.6219, 0.7739], ["O", 0.2856, 0.8174, 0.7249], ["Al", 0.1973, 0.6419, 0.5441], ["O", 0.7516, 0.3171, 0.7525], ["Al", 0.7327, 0.9435, 0.7836], ["O", 0.481, 0.5308, 0.6032], ["O", 0.8736, 0.2229, 0.88], ["Al", 0.6195, 0.9327, 0.5969], ["Al", 0.3782, 0.589, 0.914], ["O", 0.5203, 0.7613, 0.7477], ["O", 0.627, 0.6906, 0.5818], ["O", 0.4544, 0.6904, 0.9457], ["Al", 0.8784, 0.4708, 0.6411], ["Al", 0.6076, 0.3476, 0.765], ["O", 0.2555, 0.5276, 0.6844], ["O", 0.4212, 0.2471, 0.8887], ["O", 0.4122, 0.3584, 0.4768], ["Al", 0.3904, 0.3241, 0.8402], ["Al", 0.9469, 0.5379, 0.7454], ["Al", 0.3662, 0.1976, 0.7523], ["Al", 0.3528, 0.8664, 0.5446], ["O", 0.2591, 0.0856, 0.9447], ["O", 0.7148, 0.2555, 0.512], ["Al", 0.0614, 0.0316, 0.7241], ["Al", 0.6778, 0.6218, 0.5336], ["Al", 0.8164, 0.3611, 0.5448], ["O", 0.4689, 0.2688, 0.5659], ["O", 0.6411, 0.0886, 0.5889], ["Al", 0.3126, 0.2311, 0.9312], ["O", 0.8835, 0.3875, 0.4905], ["O", 0.423, 0.9637, 0.8], ["Al", 0.5933, 0.4708, 0.8589], ["Al", 0.9743, 0.5541, 0.8544], ["O", 0.8342, 0.5268, 0.8816], ["Al", 0.8885, 0.8349, 0.8577], ["O", 0.5608, 0.1932, 0.9562], ["Al", 0.0821, 0.4555, 0.5676], ["O", 0.6228, 0.0988, 0.8726], ["Al", 0.418, 0.9084, 0.7488], ["Al", 0.6248, 0.8275, 0.705], ["O", 0.9304, 0.44, 0.5796], ["Al", 0.0604, 0.38, 0.7866], ["O", 0.0739, 0.2707, 0.6471], ["O", 0.142, 0.0747, 0.7678], ["O", 0.8694, 0.7709, 0.6366], ["O", 0.3553, 0.3209, 0.9763], ["O", 0.758, 0.8712, 0.7328], ["O", 0.1474, 0.3141, 0.5669], ["Al", 0.2864, 0.794, 0.6666], ["O", 0.9034, 0.9144, 0.9785], ["Al", 0.4671, 0.2638, 0.6205], ["O", 0.1867, 0.2934, 0.9087], ["Al", 0.2093, 0.2765, 0.6189], ["Al", 0.8073, 0.8883, 0.5229], ["Al", 0.5739, 0.2272, 0.9027], ["O", 0.5315, 0.3727, 0.8169], ["Al", 0.4663, 0.6977, 0.5924], ["Al", 0.6339, 0.7574, 0.853], ["O", 0.8632, 0.8704, 0.8039], ["O", 0.7436, 0.5442, 0.6279], ["Al", 0.8777, 0.9263, 0.6181], ["O", 0.0677, 0.7087, 0.5688], ["Al", 0.1585, 0.0038, 0.6136], ["O", 0.6953, 0.1478, 0.686], ["Al", 0.5496, 0.1129, 0.7027], ["O", 0.0087, 0.568, 0.6422], ["O", 0.071, 0.638, 0.7319], ["Al", 0.9802, 0.2805, 0.6931], ["O", 0.1726, 0.7579, 0.5036], ["O", 0.9483, 0.688, 0.943], ["Al", 0.3137, 0.0665, 0.6675], ["Al", 0.838, 0.3712, 0.9004], ["O", 0.7675, 0.7549, 0.8818], ["O", 0.5953, 0.6186, 0.8276], ["O", 0.6688, 0.6811, 0.6878], ["Al", 0.1374, 0.1787, 0.5359], ["O", 0.4824, 0.4972, 0.8935], ["O", 0.3468, 0.7067, 0.5526], ["O", 0.1425, 0.739, 0.6581], ["O", 0.1955, 0.722, 0.8055], ["O", 0.135, 0.5732, 0.8619], ["O", 0.5307, 0.8296, 0.8839], ["O", 0.7788, 0.0734, 0.9433], ["O", 0.0283, 0.8694, 0.7393], ["Al", 0.7852, 0.1749, 0.7347], ["Al", 0.2906, 0.4637, 0.7364], ["O", 0.0293, 0.8966, 0.6047], ["Al", 0.1737, 0.1492, 0.8132], ["Al", 0.019, 0.7304, 0.6221], ["O", 0.5407, 0.9586, 0.7147], ["O", 0.8383, 0.6549, 0.7558], ["Al", 0.7333, 0.1927, 0.6299], ["O", 0.0567, 0.1473, 0.4905], ["Al", 0.4253, 0.2399, 0.5163], ["Al", 0.5013, 0.9581, 0.8482], ["O", 0.7722, 0.8976, 0.5774], ["O", 0.8287, 0.2383, 0.5811], ["O", 0.375, 0.5609, 0.774], ["Al", 0.1744, 0.4428, 0.8927], ["O", 0.6981, 0.4729, 0.5511], ["O", 0.5151, 0.1133, 0.5022], ["Al", 0.3342, 0.5206, 0.6292], ["O", 0.0114, 0.403, 0.8879], ["O", 0.523, 0.2223, 0.745], ["Al", 0.8873, 0.803, 0.7534], ["O", 0.3764, 0.6887, 0.6401], ["O", 0.9885, 0.7187, 0.8542], ["O", 0.743, 0.0889, 0.7769], ["O", 0.6358, 0.8869, 0.8209], ["O", 0.6037, 0.6015, 0.4827], ["Al", 0.0841, 0.8507, 0.5434], ["O", 0.3135, 0.3192, 0.7261], ["O", 0.3731, 0.8779, 0.9698], ["O", 0.9414, 0.1466, 0.7198], ["O", 0.8646, 0.3103, 0.6552], ["O", 0.2121, 0.5342, 0.5891], ["Al", 0.7761, 0.0966, 0.8852], ["O", 0.8666, 0.0747, 0.6332], ["O", 0.854, 0.5074, 0.6993], ["O", 0.3378, 0.3586, 0.6317], ["O", 0.9628, 0.9077, 0.5112], ["O", 0.2761, 0.1963, 0.5076], ["O", 0.6087, 0.5084, 0.7481], ["Al", 0.7312, 0.5769, 0.7213], ["Al", 0.7196, 0.7069, 0.6341], ["Al", 0.8149, 0.645, 0.92], ["O", 0.2144, 0.9339, 0.5592], ["O", 0.075, 0.2676, 0.8226], ["O", 0.3528, 0.0637, 0.7233], ["O", 0.6177, 0.3207, 0.6269], ["Al", 0.957, 0.193, 0.6115], ["Al", 0.1525, 0.7701, 0.7532], ["O", 0.7128, 0.5886, 0.9554], ["Al", 0.0463, 0.2342, 0.8836], ["O", 0.3013, 0.9272, 0.6409], ["O", 0.2632, 0.1341, 0.6176], ["Al", 0.3985, 0.822, 0.9132], ["O", 0.4859, 0.8711, 0.5753], ["O", 0.7238, 0.002, 0.5032], ["O", 0.1831, 0.4691, 0.7773], ["O", 0.3081, 0.7083, 0.8848], ["O", 0.063, 0.1104, 0.5805], ["O", 0.32, 0.215, 0.807], ["Al", 0.6245, 0.4642, 0.6033], ["O", 0.141, 0.1012, 0.8655], ["O", 0.9612, 0.494, 0.8014], ["O", 0.0177, 0.3847, 0.732], ["O", 0.1039, 0.5217, 0.5155], ["O", 0.2524, 0.5149, 0.9375], ["Al", 0.6574, 0.1191, 0.531], ["O", 0.6444, 0.8555, 0.6452], ["O", 0.1346, 0.0372, 0.6741], ["O", 0.766, 0.7384, 0.5093], ["O", 0.674, 0.3523, 0.8881], ["Al", 0.1186, 0.5978, 0.6801], ["Al", 0.2495, 0.5647, 0.8151], ["Al", 0.1522, 0.74, 0.8648], ["O", 0.2922, 0.4403, 0.8502], ["O", 0.3769, 0.8905, 0.4875], ["Al", 0.2216, 0.9995, 0.8959], ["O", 0.0112, 0.1508, 0.9421], ["O", 0.4592, 0.1445, 0.6575], ["O", 0.8553, 0.3666, 0.9606], ["Al", 0.9287, 0.017, 0.9368], ["O", 0.1382, 0.8714, 0.8957], ["O", 0.3677, 0.9619, 0.8841], ["O", 0.8873, 0.9768, 0.8829]]}, "definitions": "The barrier for holes is the channel's valence edge less the insulator's, and that for electrons is the insulator's conduction edge less the channel's. By our own rule, the glass's valence edge passes over one filled level for every 20 anions, which in oxides usually puts it 0.2 to 0.7 eV under the highest, and with nitrogen can put it further. Its conduction edge passes over up to as many empty levels that are spread over fewer than ten atoms.", "run_times": ["r²SCAN and HSE06 on the channel's crystal in our DFT code (8 atoms): 46 s on 16 vCPUs (Intel Xeon).", "melt, quench and vibrations of the glass with PET-MAD, 6 runs (125 atoms): 1,840 to 2,189 s each on 4 vCPUs (Intel Xeon).", "r²SCAN relaxation of the glass in our DFT code, 6 runs (125 atoms): 111 to 282 s each on 16 vCPUs (AMD EPYC, Intel Xeon).", "levels of the glass in our DFT code, once with HSE06 and twice with dielectric-dependent PBE0, 6 runs (125 atoms): 141 to 354 s each on 16 vCPUs (AMD EPYC, Intel Xeon).", "melt and quench of the insulator on the channel with PET-MAD, 10 runs (255 atoms): 666 to 1,733 s each on 16 vCPUs (AMD EPYC, Intel Xeon).", "r²SCAN dynamics of the stack in our DFT code, 390 runs (255 atoms): 588 to 5,120 s each on 16 vCPUs (AMD EPYC, Intel Xeon).", "r²SCAN relaxation of the stack in our DFT code, 20 runs (255 atoms): 147 to 330 s each on 16 vCPUs (AMD EPYC, Intel Xeon)."]}